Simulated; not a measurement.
{"formula": "Ti4CrRu3", "space_group": "P4/mmm", "property": "magnetic moments under pressure", "method": {"name": "r²SCAN, from cells of slightly less and more volume with the shape and atoms relaxed, at 0 K", "program": "dft", "known_error": "In our tests of r²SCAN on three strongly magnetic metals, the net moment's fall with pressure was within 12% of the measured one in two of them, but three times too small in YFe₂, and in 29 crystals whose d ln m/d ln V was 1 or more, another meta-GGA found no magnetic order in half, and typically differed by a factor of two in the rest."}, "notes": ["The remaining notes are on the crystal's structure and ground state.", "r²SCAN puts the magnetic metals Cr, Fe and Co too low in energy beside many of their compounds, so one that has been made can seem unstable, most of all where that element is among its competing phases.", "r²SCAN can give a metal moments that are too large, or that the real one lacks, and can choose the wrong order."], "caution": "The crystal's structure or ground state is in some doubt; see the notes after the results.", "values": {"log_moment_slope_with_log_volume": 2.86, "hydrostatic_bulk_modulus_GPa": 194}, "structure": {"cell": {"a": 3.06, "c": 12.324}, "sites": [["Ti", "2g", 0, 0, 0.1263], ["Ti", "2g", 0, 0, 0.3749], ["Cr", "1c", 0.5, 0.5, 0], ["Ru", "1d", 0.5, 0.5, 0.5], ["Ru", "2h", 0.5, 0.5, 0.2514]], "relaxed_in": "r²SCAN", "starting_structure": "a calculated one from the Alexandria database"}, "ground_state": {"method": "r²SCAN", "program": "dft", "energy_above_hull_meV_per_atom": 23, "magnetic_order": "antiferromagnetic", "kind_of_order_is_decided_in_this_method": false}, "notes_on_the_results": {"notes": ["With 2% less and more volume (steps of 0.02 in ln V), and the shape and atoms relaxed, in the same magnetic order, the pressure changes by +4.07 and −3.71 GPa, which is a bulk modulus of 194 GPa. Each 1% of volume changes a by 0.33% and c by 0.34%.", "The integral of the spin density's size, which is 0.40 μB per atom, changes by −5.51% when squeezed and by +5.92% when stretched, so d ln m/d ln V is 2.86.", "The remaining notes are on the crystal's structure and ground state.", "The magnetic order is undecided, since the lowest states are too close to rank with confidence."]}, "run_times": {"this_property": ["r²SCAN relaxation in a fixed cell, 5 runs (16 atoms, 392 k-points, spin-polarised): from 35 s (3 steps) to 1.9 min (4 steps) on 16 vCPUs (Intel Xeon), summing to 6.3 min."]}}